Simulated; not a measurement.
{"formula": "C12H10Li2N4O10", "space_group": "P2_1/m", "property": "effective masses", "method": {"name": "r²SCAN+rVV10 without spin–orbit coupling or phonons, as the bare bands' conductivity masses, averaged over each edge's carriers at 300 K", "program": "The DFT code and BoltzTraP2 26.3.1"}, "notes": ["The layers lie in the ab plane.", "A carrier's mass is the harmonic mean over directions.", "The distance to the next band is the least at one k-point, among the states within 0.1 eV of the edge.", "Values are capped at 50 mₑ. A heavier mass is only rough, and the interpolation's noise can make it far too light.", "Coordinates of k are in the reciprocal axes of the conventional cell.", "The remaining notes are on the crystal's structure and ground state.", "The gap in r²SCAN+rVV10 is typically 20 to 30% too narrow, by our tests."], "caution": "Some of these results are doubtful; see the notes after them.", "values": {"electron_mass_mₑ": 4.6, "electron_masses_by_direction_mₑ": {"at 3° from a": 2.0, "along b": 11, "at 3° from the normal to the ab plane": 16}, "electron_mass_within_layers_mₑ": 3.4, "electron_density_of_states_mass_mₑ": 4.6, "effective_density_of_conduction_states_at_300_K_per_cm3": 2.5e+20, "conduction_bottom_at": "zone-boundary point k = (0.5, 0, 0)", "distance_to_the_next_conduction_band_eV": 0.0, "hole_mass_mₑ": 7.4, "hole_masses_by_direction_mₑ": {"along b": 4.8, "at 14° from c": 5.3, "at 14° from the normal to the bc plane": "over 50"}, "hole_mass_within_layers_mₑ": 8.0, "hole_density_of_states_mass_mₑ": 11, "effective_density_of_valence_states_at_300_K_per_cm3": 9e+20, "valence_top_at": "zone-boundary point k = (0, 0, 0.5)", "distance_to_the_next_valence_band_eV": 0.0}, "structure": {"cell": {"a": 3.428, "b": 12.061, "c": 8.392, "beta": 100.73}, "sites": [["Li", "2e", 0.1343, 0.25, -0.0014], ["C", "4f", 0.1984, 0.0529, 0.7869], ["C", "4f", 0.2587, 0.1552, 0.6918], ["C", "4f", 0.3526, 0.1554, 0.5372], ["O", "2e", 0.6948, 0.25, 0.1205], ["O", "4f", 0.0921, 0.0762, 0.9231], ["O", "4f", 0.2468, 0.5398, 0.7325], ["N", "2e", 0.2122, 0.25, 0.766], ["N", "2e", 0.3996, 0.25, 0.4606], ["H", "2a", 0, 0, 0], ["H", "4f", 0.2774, 0.6845, 0.8095], ["H", "4f", 0.3901, 0.0796, 0.4728]], "relaxed_in": "r²SCAN+rVV10", "starting_structure": "a measured one from the Crystallography Open Database"}, "ground_state": {"method": "r²SCAN+rVV10", "program": "dft", "energy_above_hull_meV_per_atom": 178, "magnetic_order": "none"}, "notes_on_the_results": {"notes": ["Holes, whose edge lies at the zone-boundary point k = (0, 0, 0.5): 4.83 mₑ along b, 5.26 at 14° from c and 100 at 14° from the normal to the bc plane, with a harmonic mean of 7.37. Within the layers the mass runs from 4.83 mₑ along b to 23.6 along a, with a harmonic mean of 8.02. Their density-of-states mass, with all bands and valleys, is 10.9 mₑ. At the edge's own wavevector, the next band lies 0.29 eV lower. Among the states within 0.1 eV of the edge, that vertical distance falls to zero.", "HSE06 puts the valence top at Γ, so the holes' masses may differ from these.", "The remaining notes are on the crystal's structure and ground state.", "Its volume ends 7% smaller than in the measured structure from which it began. The calculation leaves out thermal and zero-point expansion."], "on_the_method": {"known_error": "We have no test on bands as narrow as its electrons' and holes', whose masses depend strongly on the functional, and whose real carriers often hop as small polarons."}}, "run_times": {"this_property": ["r²SCAN+rVV10 single point with band energies, 6 runs (38 atoms, 28 k-points): from 6 s (bands at 1 k-point) to 29 s (bands at 320 k-points) on 16 vCPUs (AMD EPYC), summing to 2.1 min.", "BoltzTraP2, band interpolation and Boltzmann transport (38 atoms, 6 bands, 565 irreducible k-points): 7 s on 4 vCPUs (AMD EPYC).", "Together these used 34 vCPU-minutes."]}}